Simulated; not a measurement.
{"property": "core-level binding energies and their shifts (XPS)", "surface": "bare Co(0001)", "species": "MoOCl4 (tetrachlorooxomolybdenum), adsorbed whole. Its Mo is bonded to 2 Co of the surface; its O is bonded to 3 Co of the surface; 2 of its Cl are each bonded to 2 Co of the surface; 1 of its Cl is bonded to 3 Co of the surface.", "structure_from": "r²SCAN+rVV10 in our DFT code relaxed it, after a search with a learned potential. It's the lowest structure found in which the adsorbate stays whole, but the search also met a lower product of a reaction. In that functional it lies at -4.33 eV from the clean slab and the free adsorbate.", "series": ["Core levels after adsorption of compounds of Mo on bare Co(0001), changing the ligands", "Core levels after adsorption of MoOCl4 on the close-packed faces of bare metals, changing the metal", "Core levels after adsorption of MoOCl4 on the metals, nitrides and oxides that meet in selective deposition, changing the surface"], "slab": "The slab was cut from the bulk crystal, with 4 atomic layers. The lowest 2 are held at the bulk's places. Here its cell has 64 Co, Mo, O and 4 Cl in all, on 0.84 nm², which makes 1.19 of the added species per nm².", "definition": "A binding energy is the energy that takes one electron out of that atom's core shell, with the other electrons relaxed and the nuclei held, as in the main line of an X-ray photoelectron spectrum (XPS). It counts from the Fermi level. For a shift from a gas, the clean face's work function is added. A shift is this line less the other, so that a positive one is a higher binding energy. Its initial-state part is the change in the depth of the shell's Kohn–Sham level without a hole, and its final-state part is the rest, which is negative where the hole is better screened. Satellites, multiplets and vibrations are left out.", "method": "Plane-wave PAW DFT in VASP 6.6.1, in r²SCAN, RPBE and PBEsol, all on that one structure, with a cutoff of 450 eV, real-space projectors, Gaussian smearing of 0.15 eV, a shifted 3×3 mesh, and the Coulomb kernel cut off across the vacuum. The PAW files are Co, Mo_sv, O and Cl_GW. Each energy is the difference of two self-consistent total energies, with and without the hole (ΔSCF). The hole is spherical and has no spin, and the rest of the core is frozen. The runs are spin-polarised, with a free moment. The electron goes to the Fermi level. Our own classical correction, for a charge and its mirror image with the calculated dipole, takes out the repulsion of the hole's periodic images. Charges are Bader's, from critic2, and count the hole's own. They're only a rough guide to a shift, since a hole makes its atom's basin swell, and the border between two atoms of one element moves easily. So a species' gain of Bader electrons overstates what the hole draws from the slab, most of all where its atom is bonded to the surface. A bond here is a distance within about 0.4 Å of the sum of two covalent radii.", "scale": "The calculation gives only differences, so each functional is made to match one measured line of each element, which no shift depends on: Mo 3d5/2 at 227.9 eV from the Fermi level in molybdenum (as given by the X-Ray Data Booklet); Cl 2p3/2 at 207.39 eV in HCl gas (as given by Beach, 1985); O 1s at 539.9 eV in H2O gas (as given by Ozaki et al., 2016); Co 2p3/2 at 778.06 eV from the Fermi level in CoTe₂ (as given by Shelke et al., 2025).", "known_errors": "Our lab check was on faces of metals, clean and with atoms or small molecules. r²SCAN missed 19 measured shifts of the substrate's own top atoms by 0.07 eV on average, or 20% of their mean size (RPBE by 0.06 eV and PBEsol by 0.06 eV), and by 0.1 at most, and had the right sign in 15 of the 15 of 0.2 eV or more. It missed 34 binding energies by 0.20 eV on average, or 0.05% (RPBE by 0.26 eV and PBEsol by 0.27 eV), and by 0.7 at most. In a change of those from one species or surface to another it missed by 0.29 eV, or 23% of the changes' mean size. That met our own marks. It had no case like this one, with such a species on this sort of substrate, so these values' errors may be larger. A transition metal's own line in a compound is less sure: r²SCAN missed 6 measured shifts of Ti, Cr, Fe and Co between gases by 0.45 eV on average, or 18% (HSE06 by 0.30 eV). The scale of Mo and Co is set in a metallic crystal, and carries over to other materials less well. On such scales r²SCAN's binding energies of gases were off from measurements by -0.1 to +0.1 eV for Sn, -1.2 to -0.3 eV for Ti, -1.1 to -0.3 eV for Cr, +0.3 to +0.4 eV for Fe and +0.2 to +0.9 eV for Co (at most 0.3%), and no other element was tested. A distance between such a line and another element's has that error too, and shifts between like compounds should be surer. On the molecules by which we chose the PAW files, r²SCAN's shifts differed on average from those of all-electron PySCF, whose whole core relaxes, by 0.17 eV for Mo (3%; 4 molecules; 0.04 eV in the final-state part alone), 0.09 eV for Cl (3%; 7 molecules; 0.03 eV in the final-state part alone), 0.03 eV for O (2%; 8 molecules; 0.05 eV in the final-state part alone) and 0.04 eV for Co (5%; 2 molecules; 0.17 eV in the final-state part alone). In tests on Al, Cu or Ru, a line moved by 0.02 eV on average and 0.07 at most with the holes twice as far apart, at the same coverage (6 holes, in PBEsol); by 0.01 eV on average and 0.02 at most with a finer k-mesh (6 holes, in PBEsol); by 0.04 eV on average and 0.14 at most with a cutoff of 600 eV and exact projectors (6 holes, in r²SCAN). At the top of a tall species the holes' distance moved one by 0.11 eV. No thicker slab of a metal was tested. No shift of a surface species from a free molecule was checked against measurements, and such a one also has the error of the face's vacuum level. The lines are for this coverage, and include the field of the species in the other cells. In three PBEsol tests outside metals, a quarter of the coverage moved a line by 0.14 to 0.37 eV, or 14 to 27% of the species' change to the vacuum level. A line also depends on its structure: bonds 0.02 Å shorter moved one molecule's Hf 4f by 0.22 eV.", "substrate": {"about": "Its own lines are of a hole in a supercell of 36 atoms of the bulk crystal, at the slab's calculated lattice. The scales' crystals have lattices of their own, so even a pure metal's line can differ a little from the one that sets its scale.", "binding_energy_eV": {"Co 2p3/2": {"r²SCAN": 778.42, "RPBE": 778.29, "PBEsol": 778.35}}, "clean_face's_work_function_eV": {"r²SCAN": 5.01, "RPBE": 4.78, "PBEsol": 5.1}, "work_function_with_the_species_in_r²SCAN_eV": 5.46}, "lines": [{"line": "Mo 3d5/2", "atom": "Mo1", "which_is": "Mo in MoOCl4, bonded to O and 4 Cl, and to 2 Co of the surface", "atoms_like_it_with_itself": 1, "bond_lengths_ang": {"O": [1.92], "Cl": [2.31, 2.5, 2.52, 2.66], "surface Co": [2.44, 3.15]}, "height_over_the_clean_face's_outermost_heavy_atom_ang": 2.1, "doubt": "The atom has a moment, so its measured line is split by the hole's spin, and this is only about the mean of those parts. In r²SCAN the moments change much with the hole, so that value may include a change of magnetic state.", "binding_energy_eV": {"r²SCAN": 228.51, "RPBE": 228.62, "PBEsol": 228.61}, "shifts": [{"from": "free MoOCl4's Mo bonded to O and 4 Cl", "eV": {"r²SCAN": -6.55, "RPBE": -6.15, "PBEsol": -5.82}, "initial-state_part_in_r²SCAN_eV": -2.83, "final-state_part_in_r²SCAN_eV": -3.72}], "in_r²SCAN": {"bader_charge_without_and_with_the_hole_e": [1.57, 1.19], "species'_gain_of_bader_electrons_with_the_hole": 1.2, "moment_without_and_with_the_hole_muB": [-1.53, 1.59], "correction_for_the_hole's_images_already_included_eV": 0.0}}, {"line": "Cl 2p3/2", "atom": "Cl2", "which_is": "Cl in MoOCl4, bonded to Mo, and to 3 Co of the surface", "atoms_like_it_with_itself": 1, "bond_lengths_ang": {"Mo": [2.66], "surface Co": [2.37, 2.41, 2.55]}, "height_over_the_clean_face's_outermost_heavy_atom_ang": 2.0, "binding_energy_eV": {"r²SCAN": 198.82, "RPBE": 198.83, "PBEsol": 198.88}, "shifts": [{"from": "free MoOCl4's Cl bonded to Mo", "eV": {"r²SCAN": -1.95, "RPBE": -2.07, "PBEsol": -1.83}, "initial-state_part_in_r²SCAN_eV": 0.54, "final-state_part_in_r²SCAN_eV": -2.49}], "in_r²SCAN": {"bader_charge_without_and_with_the_hole_e": [-0.56, -0.06], "species'_gain_of_bader_electrons_with_the_hole": 0.65, "correction_for_the_hole's_images_already_included_eV": 0.0}}, {"line": "O 1s", "atom": "O3", "which_is": "O in MoOCl4, bonded to Mo, and to 3 Co of the surface", "atoms_like_it_with_itself": 1, "bond_lengths_ang": {"Mo": [1.92], "surface Co": [1.97, 1.99, 2.06]}, "height_over_the_clean_face's_outermost_heavy_atom_ang": 1.4, "binding_energy_eV": {"r²SCAN": 530.43, "RPBE": 530.65, "PBEsol": 530.92}, "shifts": [{"from": "free MoOCl4's O bonded to Mo", "eV": {"r²SCAN": -3.67, "RPBE": -3.49, "PBEsol": -3.09}, "initial-state_part_in_r²SCAN_eV": -1.07, "final-state_part_in_r²SCAN_eV": -2.6}], "in_r²SCAN": {"bader_charge_without_and_with_the_hole_e": [-1.04, -0.73], "species'_gain_of_bader_electrons_with_the_hole": 0.79, "correction_for_the_hole's_images_already_included_eV": 0.0}}, {"line": "Cl 2p3/2", "atom": "Cl4", "which_is": "Cl in MoOCl4, bonded to Mo, and to 2 Co of the surface", "atoms_like_it_with_itself": 2, "bond_lengths_ang": {"Mo": [2.5], "surface Co": [2.42, 2.47]}, "height_over_the_clean_face's_outermost_heavy_atom_ang": 2.2, "binding_energy_eV": {"r²SCAN": 198.8, "RPBE": 198.84, "PBEsol": 198.88}, "shifts": [{"from": "free MoOCl4's Cl bonded to Mo", "eV": {"r²SCAN": -1.98, "RPBE": -2.06, "PBEsol": -1.83}, "initial-state_part_in_r²SCAN_eV": 0.46, "final-state_part_in_r²SCAN_eV": -2.44}], "in_r²SCAN": {"bader_charge_without_and_with_the_hole_e": [-0.54, -0.04], "species'_gain_of_bader_electrons_with_the_hole": 0.71, "correction_for_the_hole's_images_already_included_eV": 0.0}}, {"line": "Cl 2p3/2", "atom": "Cl5", "which_is": "Cl in MoOCl4, bonded to Mo", "atoms_like_it_with_itself": 1, "bond_lengths_ang": {"Mo": [2.31]}, "height_over_the_clean_face's_outermost_heavy_atom_ang": 4.4, "doubt": "The hole draws much of an electron from the slab, although it lies over 4 Å above the surface. That state may be weak in a spectrum, whose main line would then lie higher.", "binding_energy_eV": {"r²SCAN": 197.62, "RPBE": 197.74, "PBEsol": 197.78}, "shifts": [{"from": "free MoOCl4's Cl bonded to Mo", "eV": {"r²SCAN": -3.16, "RPBE": -3.16, "PBEsol": -2.93}, "initial-state_part_in_r²SCAN_eV": -1.06, "final-state_part_in_r²SCAN_eV": -2.1}], "in_r²SCAN": {"bader_charge_without_and_with_the_hole_e": [-0.51, 0.02], "species'_gain_of_bader_electrons_with_the_hole": 0.93, "correction_for_the_hole's_images_already_included_eV": -0.12}}, {"line": "Co 2p3/2", "atom": "Co6", "which_is": "surface Co bonded to 9 Co, and to O and Cl of the species", "atoms_like_it_with_itself": 1, "bond_lengths_ang": {"Co": "2.43 to 2.55", "species O": [2.06], "species Cl": [2.47]}, "height_over_the_clean_face's_outermost_heavy_atom_ang": 0.2, "doubt": "The atom has a moment, so its measured line is split by the hole's spin, and this is only about the mean of those parts.", "binding_energy_eV": {"r²SCAN": 778.31, "RPBE": 778.12, "PBEsol": 778.17}, "shifts": [{"from": "the substrate's own line", "eV": {"r²SCAN": -0.11, "RPBE": -0.17, "PBEsol": -0.18}, "initial-state_part_in_r²SCAN_eV": -0.17, "final-state_part_in_r²SCAN_eV": 0.06}], "in_r²SCAN": {"bader_charge_without_and_with_the_hole_e": [0.24, 0.1], "moment_without_and_with_the_hole_muB": [1.83, 0.49], "correction_for_the_hole's_images_already_included_eV": 0.0}}, {"line": "Co 2p3/2", "atom": "Co7", "which_is": "surface Co bonded to 9 Co, and to Cl and Mo of the species", "atoms_like_it_with_itself": 2, "bond_lengths_ang": {"Co": "2.43 to 2.49", "species Cl": [2.35], "species Mo": [3.15]}, "height_over_the_clean_face's_outermost_heavy_atom_ang": 0.1, "doubt": "The atom has a moment, so its measured line is split by the hole's spin, and this is only about the mean of those parts.", "binding_energy_eV": {"r²SCAN": 778.2, "RPBE": 778.06, "PBEsol": 778.12}, "shifts": [{"from": "the substrate's own line", "eV": {"r²SCAN": -0.22, "RPBE": -0.24, "PBEsol": -0.23}, "initial-state_part_in_r²SCAN_eV": -0.15, "final-state_part_in_r²SCAN_eV": -0.07}], "in_r²SCAN": {"bader_charge_without_and_with_the_hole_e": [0.14, 0.01], "moment_without_and_with_the_hole_muB": [1.84, 0.48], "range_of_the_like_atoms'_initial-state_shifts_from_this_one_eV": [0.0, 0.17], "correction_for_the_hole's_images_already_included_eV": 0.0}}, {"line": "Co 2p3/2", "atom": "Co8", "which_is": "surface Co bonded to 9 Co, and to O of the species", "atoms_like_it_with_itself": 2, "bond_lengths_ang": {"Co": "2.35 to 2.56", "species O": [1.97]}, "height_over_the_clean_face's_outermost_heavy_atom_ang": -0.1, "doubt": "The atom has a moment, so its measured line is split by the hole's spin, and this is only about the mean of those parts.", "binding_energy_eV": {"r²SCAN": 778.38, "RPBE": 778.22, "PBEsol": 778.27}, "shifts": [{"from": "the substrate's own line", "eV": {"r²SCAN": -0.04, "RPBE": -0.07, "PBEsol": -0.08}, "initial-state_part_in_r²SCAN_eV": -0.07, "final-state_part_in_r²SCAN_eV": 0.03}], "in_r²SCAN": {"bader_charge_without_and_with_the_hole_e": [0.16, 0.04], "moment_without_and_with_the_hole_muB": [1.77, 0.47], "correction_for_the_hole's_images_already_included_eV": 0.0}}, {"line": "Co 2p3/2", "atom": "Co9", "which_is": "surface Co bonded to 9 Co, and to Cl of the species", "atoms_like_it_with_itself": 4, "bond_lengths_ang": {"Co": "2.42 to 2.52", "species Cl": [2.51]}, "height_over_the_clean_face's_outermost_heavy_atom_ang": 0.1, "doubt": "The atom has a moment, so its measured line is split by the hole's spin, and this is only about the mean of those parts.", "binding_energy_eV": {"r²SCAN": 778.28, "RPBE": 778.08, "PBEsol": 778.13}, "shifts": [{"from": "the substrate's own line", "eV": {"r²SCAN": -0.14, "RPBE": -0.22, "PBEsol": -0.22}, "initial-state_part_in_r²SCAN_eV": -0.18, "final-state_part_in_r²SCAN_eV": 0.04}], "in_r²SCAN": {"bader_charge_without_and_with_the_hole_e": [0.1, -0.01], "moment_without_and_with_the_hole_muB": [1.87, 0.53], "correction_for_the_hole's_images_already_included_eV": 0.0}}], "agreement_of_the_functionals": {"shifts_whose_sign_they_agree_on": 8, "shifts_whose_sign_they_disagree_on": 0, "other_shifts_within_0.1_eV_of_zero_in_one_or_more": 1, "their_mean_span": "0.25 eV, or 13% of the shifts' mean size"}, "clean_face's_top_atoms'_binding_energies_in_r²SCAN_eV": ["Co bonded to 9 Co, 0.0 Å deep: 778.28", "Co bonded to 12 Co, 1.9 Å deep: 778.47"], "structure": {"about": "In Å, with z along the outward normal. The atoms with lines are numbered, and the rest of the species and the slab's nearest atoms follow.", "cell_ang": [[9.853, 0.0, 0.0], [-4.927, 8.533, 0.0], [0.0, 0.0, 21.0]], "atoms": ["Mo1 0.00 0.00 0.00", "Cl2 2.19 1.51 -0.10", "O3 -1.61 -0.80 -0.67", "Cl4 -1.28 2.14 0.10", "Cl5 0.25 0.06 2.30", "Co6 -1.70 0.82 -1.94", "Co7 2.02 -1.37 -2.00", "Co8 -0.47 -1.40 -2.16", "Co9 0.77 -3.48 -2.01", "Cl 1.27 -2.17 0.07", "Co -2.94 -1.38 -2.02", "Co -0.44 -2.80 -4.05", "Co -1.70 -0.63 -4.03", "Co 3.30 0.75 -2.05", "Co 0.79 -0.64 -4.03", "Co 2.02 2.94 -2.04", "Co -0.47 2.93 -2.04", "Co 2.00 -2.77 -3.99", "Co -2.92 2.92 -2.12", "Co 0.84 0.80 -2.15", "Co -0.42 -5.61 -2.15", "Co -1.69 -3.52 -2.16", "Co 3.23 -0.63 -4.02", "Co 3.29 -3.47 -2.14", "Co 4.49 -1.36 -2.15", "Co 0.80 -4.90 -4.04", "Co -4.17 0.78 -2.14", "Co -2.90 1.48 -4.02", "Co -0.46 1.49 -3.99", "Co -2.91 -2.76 -4.04", "Co -1.69 -4.91 -4.04", "Co 3.26 -4.91 -4.03", "Co 4.47 -2.77 -4.07", "Co 2.04 1.51 -4.04"]}, "run_times": ["the ground state of a slab in VASP, in PBEsol and then RPBE and then r²SCAN (70 atoms): 3,750 s on 16 vCPUs (AMD EPYC).", "a core hole of a slab in VASP, in PBEsol and then RPBE and then r²SCAN, 9 runs (70 atoms): 4,262 to 9,791 s each on 16 vCPUs (AMD EPYC)."]}